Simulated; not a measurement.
{"formula": "Zr4TiCo", "space_group": "P4/mcc", "property": "electric field gradients and quadrupole couplings", "method": {"name": "r²SCAN", "program": "dft", "known_error": "In our tests on 74 crystals, 83 quadrupole couplings of various elements lay typically 10% from the measured ones, and within 25% four times in five, though small ones can be far off."}, "notes": ["The gradients are for atoms at rest. Vzz is the tensor's principal value of largest size. A coupling is the size of eQVzz/h, for the isotope's tabulated quadrupole moment Q (Stone, IAEA, INDC(NDS)-0833, 2021).", "The remaining notes are on the crystal's structure and ground state.", "r²SCAN puts the magnetic metals Cr, Fe and Co too low in energy beside many of their compounds, so one that has been made can seem unstable, most of all where that element is among its competing phases."], "caution": "Some of these results are doubtful; see the notes after them.", "structure": {"cell": {"a": 6.568, "c": 5.601}, "sites": [["Zr", "8m", 0.1853, 0.354, 0], ["Ti", "2a", 0, 0, 0.25], ["Co", "2c", 0.5, 0.5, 0.25]], "relaxed_in": "r²SCAN", "starting_structure": "a calculated one from the Alexandria database"}, "values": {"sites": {"Zr": {"Vzz_1e21_V_per_m2": 8.11, "asymmetry": 0.2, "isotope": "91Zr", "quadrupole_coupling_size_MHz": 34.5, "highest_NQR_line_MHz": 10.3}, "Ti": {"Vzz_1e21_V_per_m2": -4.39, "asymmetry": 0.0, "isotope": "49Ti", "quadrupole_coupling_size_MHz": 26.2, "highest_NQR_line_MHz": 5.62}, "Co": {"Vzz_1e21_V_per_m2": 1.32, "asymmetry": 0.0, "Vzz_axis": "along c (towards a neighbouring Co)", "isotope": "59Co", "quadrupole_coupling_size_MHz": 13.4, "highest_NQR_line_MHz": 2.87}}}, "ground_state": {"method": "r²SCAN", "program": "dft", "energy_above_hull_meV_per_atom": 136, "magnetic_order": "none"}, "notes_on_the_results": {"notes": ["By Löwdin's projections, Co's d orbitals hold 7.89 electrons, and dxy + dx²−y² − (dxz + dyz)/2 − dz² is +0.06, with z along the axis of Vzz. These counts move charge from anions to cations, so they compare only between sites with like neighbours, and to about 0.03 electron. A positive imbalance makes Vzz more positive, but uneven p orbitals, which aren't counted, often outweigh it.", "At Zr and Ti, a coarser mesh of k-points may change the gradient by up to a quarter, or by 0.04 × 10²¹ V/m² where it is small."]}, "run_times": {"this_property": ["r²SCAN single point with electric field gradients (12 atoms, 768 k-points): 15 s on 16 vCPUs (Intel Xeon).", "r²SCAN single point with electric field gradients (12 atoms, 360 k-points): 46 s on 4 vCPUs (Intel Xeon).", "r²SCAN single point (12 atoms, 360 k-points): 62 s on 4 vCPUs (Intel Xeon).", "Together these used 11 vCPU-minutes."]}}